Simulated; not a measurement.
{"formula": "Zn2GeSiAs4", "space_group": "I-4", "property": "lattice thermal conductivity", "of": {"temperature_K": 600}, "method": {"name": "the phonons' Boltzmann equation with three-phonon, four-phonon and isotope scattering, and wave-like tunnelling between branches, on forces from r²SCAN", "program": "The DFT code, phono3py 4.13 and FourPhonon 1.3, with our own scripts for the force constants", "known_error": "In our test of r²SCAN near 300 K on 44 crystals that are bonded in three dimensions, it lay typically 13% above single crystals' measured values and 50% above polycrystals', and one in ten was off by a factor of 2."}, "notes": ["Ge and Si are ordered here on sites with like surroundings, over which a real sample may mix them at random. The conductivity is the ordered model's. Scattering by disorder is left out, so the disordered alloy's may be several times lower, above all where it mixes unlike masses.", "The conductivity is a mean over directions, for the perfect lattice as it is at 0 K, whether or not that survives to this temperature.", "The force constants were fitted to the forces in 178 randomly displaced supercells, with Born charges found by perturbation theory with r²SCAN.", "The strongest bonds set the cubic forces' share, which says little of a loosely held atom.", "The carriers' medians are weighted by the heat that each mode carries, and that of the free path needn't be the product of the other two. These medians follow whichever modes still carry the heat, so more scattering can raise them.", "Branches are counted from the lowest at each wavevector.", "The phonons' mesh has 1,210 wavevectors, and a listed mode's share of the heat is that of all its equivalent wavevectors together. The modes nearest Γ also stand for the longer waves that the mesh misses, so their shares, and those of the lowest frequencies, depend on the mesh. The four-phonon rates are sampled at random, so the lifetime and share of a mode that is scattered mostly that way can be far off.", "Tunnelling between branches is in the conductivity, and is left out of the shares of the heat and of the medians.", "The grains' walls are taken to scatter every phonon. The values by axis within one grain have the bulk crystal's tunnelling.", "An element's sites are numbered in the order in which the structure lists them.", "Wavevectors q are in the reciprocal axes of the conventional cell."], "values": {"conductivity_W_per_m_K": 8.8, "conductivity_by_axis_W_per_m_K": {"a": 8.8, "b": 8.8, "c": 8.7}, "isotopically_pure_conductivity_W_per_m_K": 8.9, "conductivity_in_100_nm_grains_W_per_m_K": 4.4, "conductivity_by_axis_within_one_100_nm_grain_W_per_m_K": {"a": 4.6, "b": 4.6, "c": 4.0}, "frequency_below_which_heat_is_carried_in_100_nm_grains_cm-1": {"50%": 63, "90%": 144}, "percent_of_heat_by_the_lowest_three_branches_in_100_nm_grains": 64, "lattice_thermal_diffusivity_mm2_per_s": 4.8, "isochoric_heat_capacity_MJ_per_m3_K": 1.84, "heat_carriers": {"median_free_path_nm": 110, "median_speed_km_per_s": 2.6, "median_lifetime_ps": 32, "percent_of_heat_capacity_that_carries_half_the_heat": 0.69}, "frequency_below_which_heat_is_carried_cm-1": {"50%": 47, "90%": 105}, "percent_of_heat_by_frequency_cm-1": {"0 to 20": 11, "20 to 40": 31, "40 to 60": 26, "60 to 80": 15, "80 to 100": 6, "100 to 120": 4, "120 to 140": 2, "140 to 160": 1, "over 160": 4}, "percent_of_heat_by_branch": {"1": 32, "2": 26, "3": 24, "4": 2, "5": 3, "6": 3, "7 to 24": 12}, "modes_that_carry_the_most_heat": [{"branch": 3, "at": "q = (1/11, 0, 0)", "equivalent_wavevectors": 4, "frequency_cm-1": 26, "speed_km_per_s": 4.8, "lifetime_ps": 130, "percent_of_heat": 4.7}, {"branch": 3, "at": "q = (1/11, 0, 1/5)", "equivalent_wavevectors": 8, "frequency_cm-1": 42, "speed_km_per_s": 5.0, "lifetime_ps": 56, "percent_of_heat": 4.2}, {"branch": 1, "at": "q = (1/11, 0, 1/5)", "equivalent_wavevectors": 8, "frequency_cm-1": 20, "speed_km_per_s": 2.4, "lifetime_ps": 240, "percent_of_heat": 4.1}, {"branch": 3, "at": "q = (0, 0, 1/5)", "equivalent_wavevectors": 2, "frequency_cm-1": 28, "speed_km_per_s": 4.7, "lifetime_ps": 140, "percent_of_heat": 2.9}, {"branch": 1, "at": "q = (1/11, 0, 0)", "equivalent_wavevectors": 4, "frequency_cm-1": 17, "speed_km_per_s": 3.2, "lifetime_ps": 150, "percent_of_heat": 2.4}, {"branch": 1, "at": "q = (1/11, 1/11, 0)", "equivalent_wavevectors": 4, "frequency_cm-1": 19, "speed_km_per_s": 2.4, "lifetime_ps": 270, "percent_of_heat": 2.2}, {"branch": 2, "at": "q = (1/11, 0, 0)", "equivalent_wavevectors": 4, "frequency_cm-1": 18, "speed_km_per_s": 3.3, "lifetime_ps": 130, "percent_of_heat": 2.2}, {"branch": 2, "at": "q = (1/11, 1/11, 1/5)", "equivalent_wavevectors": 8, "frequency_cm-1": 27, "speed_km_per_s": 2.6, "lifetime_ps": 120, "percent_of_heat": 2.2}], "heat_capacity_weighted_anharmonic_linewidth_percent_of_frequency": 1.4, "cubic_forces_at_classical_thermal_displacements_percent_of_harmonic": 23, "four_phonon_percent_of_heat_carrying_phonons_scattering": 17, "tunnelling_percent_of_conductivity": 2}, "structure": {"cell": {"a": 5.64, "c": 11.061}, "sites": [["Zn", "2a", 0, 0, 0], ["Zn", "2c", 0, 0.5, 0.25], ["Ge", "2b", 0, 0, 0.5], ["Si", "2d", 0, 0.5, 0.75], ["As", "8g", 0.243, 0.2559, 0.6276]], "relaxed_in": "r²SCAN", "starting_structure": "a calculated one from the Open Quantum Materials Database"}, "ground_state": {"method": "r²SCAN", "program": "dft", "energy_above_hull_meV_per_atom": 0, "magnetic_order": "none"}, "notes_on_the_results": {"notes": ["The conductivity would be 22% higher without four-phonon scattering, and 1% lower in the relaxation-time approximation.", "Our own correction for the longest sound waves, which phono3py's mesh samples poorly, gives 14% of the conductivity.", "Tunnelling isn't calculated again for the mean values without four-phonon scattering, with one isotope of each element and in grains, but is held at 0.15 W/(m K).", "By the fitted force constants, the lowest optical mode at Γ is 78 cm⁻¹, moving the atoms mostly perpendicular to c, with 48% of its kinetic energy on Zn (28% on Zn2 and 20% on Zn1) and 44% on As; and the lowest mode of the waves that double the cell, at q = (1/2, 1/2, 0), is 62 cm⁻¹, moving the atoms mostly perpendicular to c, with 48% of its kinetic energy on As, 34% on Zn (30% on Zn1) and 18% on Ge.", "A separate calculation of its harmonic spectrum, by frozen waves, found no imaginary mode at its own wavevectors.", "The remaining notes are on the crystal's structure and ground state.", "At its size, the gap in r²SCAN is typically 20 to 40% too narrow, by our tests, and can be under half the real one."]}, "run_times": {"this_property": ["Drawing of randomly displaced supercells: 1 s on 4 vCPUs (AMD EPYC).", "r²SCAN single point, 66 runs: from 8 s (40 atoms, 9 k-points) to 16 s (40 atoms, 12 k-points) on 16 vCPUs (AMD EPYC), summing to 13 min.", "r²SCAN single point, 116 runs: from 17 s (24 atoms, 12 k-points) to 36 s (32 atoms, 12 k-points) on 4 vCPUs (AMD EPYC), summing to 48 min.", "r²SCAN DFPT permittivity and Born charges with their ground state (8 atoms, 128 k-points, 432-point k-mesh for the density and further k-points of its own for the field's response): 77 s on 16 vCPUs (AMD EPYC).", "phono3py and FourPhonon, phonon Boltzmann transport with three-phonon scattering and randomly sampled four-phonon processes, after a fit of force constants to given forces (8 atoms, 1,210 three-phonon q-points): 2.6 min on 16 vCPUs (AMD EPYC).", "Together these used 7.6 vCPU-hours."]}}